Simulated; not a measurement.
{"formula": "KPaBr5", "space_group": "C2/c", "property": "band gap", "method": {"name": "HSE06, without phonons or spin–orbit coupling", "program": "dft", "known_error": "We have no test on such magnets, and in our tests on four magnetic dioxides of actinides HSE06 missed the measured gap by 0.3 eV on average."}, "notes": ["Spin–orbit coupling, which is left out, splits a partly filled f shell, and may change this gap markedly.", "Coordinates of k are in the reciprocal axes of the conventional cell.", "The remaining notes are on the crystal's structure and ground state.", "Few compounds of Pa have been made, so a missing competing phase is likelier than usual.", "A partly filled 5f shell has several states in r²SCAN, and a calculation can end in one that is up to 0.1 eV per atom above the lowest, with another gap and another ranking of the magnetic orders.", "r²SCAN puts the filled 5f levels of protactinium too high and the empty ones too low, so the real gap may be much wider than r²SCAN's, as it was by 1.5 to 2 eV in our tests of three dioxides.", "r²SCAN+rVV10 can choose the wrong magnetic order, or give one to a crystal that really has none."], "caution": "The crystal's structure or ground state is in some doubt; see the notes after the results.", "values": {"band_gap_eV": 3.23, "gap_type": "direct", "valence_top_at": "zone-boundary point k = (1, 0, −0.5)", "conduction_bottom_at": "zone-boundary point k = (1, 0, −0.5)", "least_direct_gap_eV": 3.23, "band_gap_with_spin_orbit_eV": null}, "structure": {"cell": {"a": 12.323, "b": 7.869, "c": 11.523, "beta": 114.29}, "sites": [["K", "4e", 0, 0.4907, 0.25], ["Pa", "4a", 0, 0, 0], ["Br", "4e", 0, 0.057, 0.25], ["Br", "8f", 0.1094, 0.3135, 1.0248], ["Br", "8f", 0.2148, 0.1576, 0.626]], "relaxed_in": "r²SCAN+rVV10", "starting_structure": "a calculated one from the Alexandria database"}, "ground_state": {"method": "r²SCAN+rVV10", "program": "dft", "energy_above_hull_meV_per_atom": 67, "band_gap_eV": 1.09, "band_gap_with_spin_orbit_eV": 0.87, "magnetic_order": "antiferromagnetic"}, "notes_on_the_results": {"notes": ["The valence bands are as high at the zone-boundary point k = (0.5, 0.5, 0), to within 0.01 eV.", "HSE06 with spin–orbit coupling isn't set up here for magnets. The change that the coupling makes in r²SCAN+rVV10 would leave a gap of 3.01 eV, but what it does to this partly filled shell there needn't hold in HSE06.", "The remaining notes are on the crystal's structure and ground state.", "The crystal's relaxation moved far from the starting structure.", "The ground state's moments on protactinium are the spins alone, without the orbital moments that spin–orbit coupling brings. The real moments on protactinium, and their order, may be quite different, or they may vanish."]}, "run_times": {"this_property": ["HSE06 single point with band energies, 2 runs (14 atoms, 15 k-points, spin-polarised): 15 min (bands at 7 k-points) and 15 min (bands at 10 k-points) on 16 vCPUs (Intel Xeon).", "PBEsol+U single point, 2 runs (14 atoms, 9 k-points, spin-polarised): 27 to 55 s each on 4 vCPUs (Intel Xeon).", "PBEsol+U search for the lowest filling of the orbitals (14 atoms, 9 k-points, spin-polarised, light settings): 84 s on 4 vCPUs (Intel Xeon).", "Together these used 8.0 vCPU-hours."]}}